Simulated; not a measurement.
{"formula": "Ag2Ge3Br8", "space_group": "C2/m", "property": "refractive index and optical absorption", "method": {"name": "r²SCAN+rVV10 by independent particles, moved to HSE06's gap, without excitons, local fields, phonons or spin–orbit coupling", "program": "dft", "known_error": "In our tests on 54 crystals with direct gaps over 1.2 eV, it missed the refractive index measured below the gap by 3% on average, while Abbe numbers were about a quarter too high, and absorption near the edge was often only half the measured."}, "notes": ["The onsets share the error of HSE06's gap. In our tests on 80 compounds of Cu or Ag, HSE06 missed the measured gap by 0.35 eV on average, and was usually too narrow.", "Coordinates of k are in the reciprocal axes of the conventional cell.", "The remaining notes are on the crystal's structure and ground state.", "r²SCAN+rVV10 puts Cu's and Ag's filled d levels too high, so such a compound's gap is typically 1 to 2 eV too narrow, and can close."], "caution": "The crystal's structure or ground state is in some doubt; see the notes after the results.", "structure": {"cell": {"a": 13.901, "b": 7.996, "c": 6.914, "beta": 110.13}, "sites": [["Ag", "4i", 0.2448, 0, 0.4925], ["Ge", "2a", 0, 0, 0], ["Ge", "4h", 0, 0.2616, 0.5], ["Br", "4i", 0.1297, 0, 0.7689], ["Br", "4i", 0.3801, 0, 0.2593], ["Br", "8j", 0.1215, 0.2534, 0.2475]], "relaxed_in": "r²SCAN+rVV10", "starting_structure": "a calculated one from the Alexandria database"}, "values": {"refractive_index_at_long_wavelengths": 2.42, "electronic_permittivity": 5.85, "refractive_index_at_589_nm": 2.6, "refractive_index_at_589_nm_by_polarisation": {"at 54° from c": 2.56, "at 34° from a": 2.61, "along b": 2.62}, "birefringence_at_long_wavelengths": 0.039, "birefringence_at_589_nm": 0.058, "abbe_number": 9.6, "onset_of_direct_absorption_at_1_per_μm_eV": 3.0, "onset_above_band_gap_eV": 0.23, "onset_of_direct_absorption_at_10_per_μm_eV": 3.25, "direct_absorption_at_589_nm_per_μm": 0, "efficiency_of_an_ideal_solar_cell_0.5_μm_thick_by_direct_absorption_percent": 4.1}, "ground_state": {"method": "r²SCAN+rVV10", "program": "dft", "energy_above_hull_meV_per_atom": 20, "magnetic_order": "none"}, "notes_on_the_results": {"notes": ["Every transition is moved up by 0.58 eV, which makes the least direct gap 2.96 eV, as in HSE06. The band gap in HSE06 is 2.77 eV, and without phonons nothing is absorbed between the two.", "The transition across r²SCAN+rVV10's least direct gap, at the zone-boundary point k = (1, 0, 0), is allowed: its Kane energy 2|p|²/m is 1.33 eV, as a mean over polarisations.", "Some polarisation reaches 1 per μm at 2.96 eV, and at 3.25 eV all of them do, a spread of 0.28 eV. The first polarisation lies nearly perpendicular to the bc plane and the last nearly perpendicular to the ab plane, 73° apart.", "Up to 10 eV, the mean ε₂, smoothed by 0.1 eV, has peaks of 9.4 at 5.0 eV and 8.2 at 6.3 eV.", "Sunlight (AM1.5G) offers 3.4 mA/cm² above the band gap of 2.77 eV, of which a film 500 nm thick on a mirror, with no reflection at its front, absorbs 1.8 by direct transitions. With only the radiative loss of a perfect absorber with that gap, a film's efficiency would be 4.1%.", "The remaining notes are on the crystal's structure and ground state.", "The crystal's relaxation moved far from the starting structure."]}, "run_times": {"this_property": ["HSE06 single point with band energies (13 atoms, 30 k-points, bands at 7 k-points): 41 s on 16 vCPUs (Intel Xeon).", "r²SCAN+rVV10 single point with independent-particle optics (13 atoms, 48 k-points, 133 bands, k·p interpolation between the k-points): 64 s on 4 vCPUs (Intel Xeon).", "r²SCAN+rVV10 single point with independent-particle optics (13 atoms, 48 k-points, 1 k-point for the optics, 24 empty bands): 42 s on 4 vCPUs (Intel Xeon).", "Together these used 18 vCPU-minutes."]}}